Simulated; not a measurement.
{"formula": "TaFeSi", "space_group": "Pnma", "property": "altermagnetism and spin splitting", "method": {"name": "r²SCAN", "program": "The DFT code and BoltzTraP2 26.3.1", "known_error": "Its classing of a given order agreed with a second analysis for all 137 antiferromagnets in our tests, and r²SCAN overstated the largest splitting by 40% in the one metal that we set against photoemission (Yang et al., arXiv:2405.12575)."}, "notes": ["A mean splitting is over a k-mesh with points where symmetry allows no splitting, which in our tests made it typically 5% too low, and can hide most of a small one.", "The search can miss an order that alternates from cell to cell, which would be no altermagnet. In our tests on 166 altermagnets that such a search had put below all other sorts of order, a missed one cut that lead by over 25% in a quarter of them, and lay below the altermagnet in two.", "The remaining notes are on the crystal's structure and ground state.", "r²SCAN can give a metal moments that are too large, or that the real one lacks, and can choose the wrong order."], "caution": "Some of these results are doubtful; see the notes after them.", "structure": {"cell": {"a": 6.292, "b": 3.513, "c": 7.401}, "sites": [["Ta", "4c", 0.0328, 0.25, 0.1681], ["Fe", "4c", 0.1374, 0.25, 0.564], ["Si", "4c", 0.2673, 0.25, 0.8698]], "relaxed_in": "r²SCAN", "starting_structure": "a calculated one from the Materials Project"}, "values": {"is_altermagnet": true, "largest_spin_moment_within_a_sphere_μB": 2.17, "wave_type": "d", "mean_splitting_in_the_top_1_eV_of_filled_states_eV": 0.081, "mean_splitting_in_the_bottom_1_eV_of_empty_states_eV": 0.052, "largest_splitting_in_those_filled_states_eV": 0.429, "largest_spin_polarisation_of_a_current_percent": null, "is_clearly_below_other_sorts_of_order": null, "best_other_order_less_best_altermagnet_meV_per_magnetic_atom": 31}, "ground_state": {"method": "r²SCAN", "program": "dft", "energy_above_hull_meV_per_atom": 0, "magnetic_order": "antiferromagnetic"}, "notes_on_the_results": {"notes": ["In the calculated order, spins are parallel out to 3.51 Å, and opposed in all of the Fe–Fe pairs at 4.18 Å and in all at 4.33 Å. The real crystal's pattern can be another.", "It is an altermagnet, of d-wave type. No translation or inversion takes one spin's atoms to the other's, but a twofold screw rotation does. So the two spins' bands are split, with a sign that changes across two surfaces through Γ. Of the orders that were searched, the best that isn't an altermagnet lies 31 meV per Fe higher. That compares the best order of each sort on the structure and k-points of the search's rougher runs, and so leaves out what each gains by relaxing.", "The splittings leave out spin–orbit coupling, and are between each band and the same band of the other spin at its k-point. The largest splitting found in the top 1 eV of the filled states is 0.43 eV, between −0.82 and −0.39 eV from the Fermi level, at a point near k = (0.17, 0.27, 0.29). Bands are paired in order of energy, which understates a splitting where they cross. By BoltzTraP2, at 300 K and with one relaxation time for both spins, a current is polarised by 4% at most, which is less than the k-mesh resolves. Here k is in the reciprocal axes of the conventional cell.", "The remaining notes are on the crystal's structure and ground state.", "Learned potentials relaxed some other structures of this formula and put them higher, and DFT didn't calculate them, so one may still be lower."]}, "run_times": {"this_property": ["BoltzTraP2, band interpolation and Boltzmann transport for one spin (12 atoms, 7 bands, 344 irreducible k-points): 2 s on 16 vCPUs (Intel Xeon)."]}}